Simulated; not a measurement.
{"formula": "PrSm3S6", "space_group": "P2_1/m", "property": "band gap", "method": {"name": "HSE06, without phonons or spin–orbit coupling", "program": "our DFT code", "known_error": "In our tests on six semiconductors with 4f electrons in the core, HSE06's gap was narrower than the measured one, mostly an edge of absorption, by 0.35 eV on average and by up to 0.6."}, "notes": ["Real 4f levels can lie within the gap, and absorb light below it.", "The remaining notes are on the crystal's structure and ground state.", "Pr and Sm are calculated as trivalent, with their 4f electrons held in the core, so those moments and levels are left out. Their PAW files are pslibrary's, regenerated with an added f projector that was set by agreement with VASP.", "Sm's empty 4f level may really lie below the conduction band, and narrow the gap."], "structure": {"cell": {"a": 11.21, "b": 4.051, "c": 11.527, "beta": 108.5}, "sites": [["Pr", "2e", 0.0478, 0.25, 0.1925], ["Sm", "2e", 0.1617, 0.25, 0.5853], ["Sm", "2e", 0.4374, 0.25, 0.3313], ["Sm", "2e", 0.681, 0.25, 0.0036], ["S", "2e", 0.1154, 0.25, 0.9625], ["S", "2e", 0.3971, 0.25, 0.5605], ["S", "2e", 0.4793, 0.25, 0.112], ["S", "2e", 0.7403, 0.25, 0.7747], ["S", "2e", 0.8071, 0.25, 0.2514], ["S", "2e", 0.917, 0.25, 0.5971]], "relaxed_in": "r²SCAN+rVV10", "starting_structure": "a calculated one from the Alexandria database"}, "values": {"band_gap_eV": 1.78, "gap_type": "direct", "valence_top_at": "Γ", "conduction_bottom_at": "Γ", "least_direct_gap_eV": 1.78}, "ground_state": {"method": "r²SCAN+rVV10", "program": "our DFT code", "energy_above_hull_meV_per_atom": 26, "band_gap_eV": 1.28, "magnetic_order_without_4f_moments": "none"}, "run_times": {"this_property": ["Our DFT code, HSE06 single point with band energies (20 atoms, 36 k-points, bands at 3 k-points): 32 min on 32 vCPUs (Intel Xeon)."]}}